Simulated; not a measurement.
{"material": "amorphous SiO₂/largely crystalline HfO₂ with an oxide layer of 75% Ag and 25% Mo", "family": "dipole layers between amorphous silica and largely crystalline hafnia", "design": {"dopant": "Mo", "codopant": "Ag", "share": 75}, "added_cations_1e14_per_cm2": {"Ag": 5.44, "Mo": 1.81}, "method": "Learned potentials made this structure. NEP89 quenched the two films, and PET-MAD relaxed them, and then, with every mass set to 25 u, melted the middle of the stack at 5000 K, held it at 3200 K for 4.5 ps, cooled it to 1400 K in 9 ps and then to 100 K, and relaxed it. r²SCAN at 500 eV (PAW, Γ point, dipole correction) then relaxed it for up to 12 steps, towards 0.12 eV/Å. Atoms tagged 0 stayed where the potentials put them, and those tagged 2 moved as one body. The undoped stacks' and crystalline oxides' values were calculated beforehand in the DFT code, with the same PAW files. A threshold shift is the vacuum step of a blank, which is the same stack with a layer of HfO₂, less this stack's.", "check_against_measurements": "This method missed its check: for six elements, differences between mean shifts were 0.32 V off, where 0.25 was allowed and predicting no change gives 0.44. That supports a large change's direction, and not its size. The other quantities are unchecked. No measured shift was compared for Ag. No measured shift was compared for Mo.", "limits": "There is no silicon channel, gate metal or fixed charge, and the layer was put at the interface by hand. The potentials have no explicit long-range electrostatics. PET-MAD's energies favour large dipoles more than r²SCAN's do, so it probably exaggerates differences between layers. The slab's free faces can set its gap. The melt's height is fixed by an assumed volume for each oxide, which the added thickness mostly repeats.", "note": "This is one small glass. Its step scatters from glass to glass by 0.6 to 1.2 V, depending on the layer, so only the mean of many is a prediction. A state's shares are as the DFT code divides it among the atoms, and another division would give other shares.", "zero_of_the_shifts": "The blank only adds HfO₂ to HfO₂, which should shift nothing, yet its vacuum step lies 0.26 ± 0.05 V from that of the stack with no layer, for an unknown cause. So the zero of these shifts is unsure by about that much, and those from the blank were mostly more negative than the measured ones.", "threshold_shift_of_all_cells_V": {"mean": -0.892, "standard_error": 0.084, "cells": 124, "mean_from_the_stack_with_no_layer": -0.617}, "r2SCAN": {"vacuum_step_hafnia_less_silica_eV": -1.428, "slab_gap_eV": 1.578, "highest_filled_state_shares": {"O": 0.39, "Si": 0.02, "Hf": 0.0, "Ag": 0.58, "Mo": 0.0}, "lowest_empty_state_shares": {"O": 0.36, "Si": 0.02, "Hf": 0.02, "Ag": 0.01, "Mo": 0.58}, "threshold_shift_V": 0.337, "largest_force_left_eV_per_angstrom": 0.068, "dopants": {"Ag": {"effective_coordination_number": 2.99, "oxygen_bond_angstrom": 2.304, "share_of_its_oxygens_on_Si": 0.82, "share_of_its_oxygens_on_Hf": 0.27}, "Mo": {"effective_coordination_number": 4.3, "oxygen_bond_angstrom": 1.803, "share_of_its_oxygens_on_Si": 0.33, "share_of_its_oxygens_on_Hf": 0.44}}, "Si_O_Si_bridges": 42, "oxygens_on_one_Si": 12, "O_O_bonds": 0}, "structure_from_the_learned_potentials": {"cell_angstrom": [10.5, 10.5, 29.0], "elements": "O O O Si O O Si Si O O O O O O Si O O Si Si O O O Si O O Si Si Si Si O O O Si Si O O O O O O O O O Si O Si O O O O O O Si Si Si O Si O Si O Si O O Si O Si Si O O O O O O O Hf Hf O O O Hf O O O Hf O Hf Hf O O O O Hf O Hf O O Hf O Hf O Hf O O Hf O Hf O O O O O O Hf O O O O Hf Hf Hf O O O O O Hf O Hf O O O Hf Hf Hf O O Hf O Hf O O O O O O Ag Ag O O Mo Ag O O Ag O O Ag O Ag Mo O", "tags": "01010100010011000111100111110000001010000111001100110011100000001111001121211112211112222111111121111222212212222111221122211112121121122122112111111111111111111", "positions_angstrom": [[1.491, 1.993, 8.763], [2.0, 4.296, 10.158], [9.067, 2.102, 5.257], [3.798, 1.0, 11.016], [9.126, 8.83, 7.415], [3.414, 7.54, 15.245], [10.117, 4.784, 8.139], [3.852, 3.66, 6.426], [1.049, 8.034, 7.481], [3.029, 7.754, 10.417], [8.272, 7.332, 5.414], [5.706, 0.946, 7.984], [7.249, 2.181, 9.68], [0.384, 10.091, 8.962], [5.2, 6.271, 7.04], [8.322, 10.027, 5.219], [3.523, 3.583, 7.986], [1.19, 0.704, 9.8], [1.258, 3.234, 14.194], [1.365, 3.774, 12.684], [5.452, 8.466, 9.912], [2.605, 4.09, 5.514], [10.39, 8.672, 8.417], [2.644, 0.113, 10.305], [0.493, 6.053, 11.588], [10.303, 0.758, 14.973], [6.282, 9.613, 10.711], [1.697, 4.953, 11.616], [1.323, 4.971, 5.888], [8.034, 4.657, 5.611], [4.728, 7.453, 6.035], [4.507, 6.543, 8.488], [7.152, 0.854, 8.735], [3.943, 8.838, 6.33], [2.971, 5.794, 12.157], [4.949, 4.838, 6.336], [9.907, 4.887, 9.698], [9.481, 3.463, 7.435], [6.614, 1.457, 5.538], [8.233, 0.871, 7.516], [0.058, 4.29, 5.149], [7.402, 10.024, 9.596], [2.532, 2.335, 14.651], [4.083, 7.962, 9.187], [1.112, 4.947, 7.516], [1.286, 8.006, 5.869], [0.387, 1.107, 11.138], [3.73, 2.436, 10.292], [4.82, 10.1, 5.904], [6.773, 6.34, 7.302], [8.986, 8.557, 17.292], [10.045, 7.67, 9.689], [9.26, 3.594, 5.818], [5.319, 1.043, 6.394], [2.654, 3.102, 9.256], [7.142, 3.841, 13.322], [3.644, 1.26, 14.195], [9.29, 6.03, 7.499], [9.034, 8.709, 5.79], [0.013, 8.662, 5.141], [8.076, 6.075, 6.418], [2.578, 8.879, 5.48], [1.52, 6.485, 5.391], [8.101, 0.973, 5.893], [5.259, 0.362, 10.892], [3.239, 7.4, 12.029], [9.751, 6.306, 10.562], [8.3, 6.172, 11.194], [3.565, 8.89, 7.91], [4.25, 2.17, 5.998], [3.564, 1.136, 12.607], [7.09, 9.417, 12.095], [6.853, 5.406, 23.153], [3.996, 1.07, 17.596], [4.141, 5.644, 23.253], [3.258, 2.839, 18.804], [6.727, 9.022, 16.213], [3.345, 9.714, 21.104], [0.83, 10.225, 14.285], [4.257, 1.741, 23.292], [8.165, 0.292, 23.295], [3.395, 10.264, 14.875], [7.442, 4.006, 20.018], [9.123, 8.701, 19.388], [3.441, 8.776, 18.306], [6.922, 7.334, 22.466], [1.359, 3.6, 21.684], [5.219, 7.356, 23.686], [10.438, 3.524, 23.272], [10.285, 0.703, 16.636], [1.135, 4.478, 15.236], [8.214, 10.346, 16.663], [10.326, 7.128, 19.539], [0.157, 1.255, 18.678], [8.146, 1.45, 20.99], [8.736, 0.314, 14.734], [9.515, 9.114, 23.088], [0.534, 9.637, 19.225], [0.889, 4.575, 17.169], [2.141, 6.132, 17.485], [7.398, 1.992, 19.18], [7.981, 8.092, 23.859], [8.268, 6.217, 21.322], [9.131, 5.143, 22.847], [5.648, 1.99, 21.859], [4.117, 10.303, 19.277], [2.671, 2.15, 22.211], [4.851, 5.431, 21.438], [1.369, 2.735, 17.799], [2.287, 5.056, 22.69], [2.936, 0.033, 23.452], [8.44, 9.047, 21.378], [6.343, 3.912, 21.705], [5.554, 6.472, 17.14], [2.31, 7.109, 20.287], [2.307, 4.034, 19.982], [10.214, 6.803, 23.332], [4.13, 8.97, 22.922], [3.929, 5.878, 16.377], [1.712, 7.88, 18.667], [4.588, 3.691, 23.767], [5.449, 0.051, 23.413], [7.976, 3.331, 22.751], [3.797, 3.902, 17.001], [8.714, 0.188, 18.712], [8.929, 5.426, 19.542], [9.296, 2.675, 18.739], [9.342, 1.836, 22.629], [9.644, 5.234, 17.644], [0.163, 0.386, 23.24], [5.372, 2.832, 18.861], [5.275, 2.314, 16.735], [6.785, 0.151, 21.787], [7.376, 7.28, 16.894], [2.467, 1.105, 19.658], [2.834, 7.384, 23.148], [1.644, 0.254, 21.719], [6.746, 3.775, 16.109], [1.25, 6.861, 21.941], [5.755, 8.805, 21.519], [0.292, 1.765, 20.997], [10.372, 4.995, 21.132], [0.792, 8.83, 22.055], [6.072, 0.292, 19.735], [7.685, 6.224, 15.118], [9.099, 2.0, 10.603], [9.297, 10.093, 11.977], [4.684, 7.783, 12.574], [6.989, 1.372, 17.189], [2.212, 8.833, 14.78], [7.2, 1.298, 13.048], [2.098, 8.176, 13.014], [1.233, 8.477, 16.166], [6.47, 6.821, 11.954], [4.907, 5.207, 14.624], [5.074, 1.732, 14.783], [5.904, 8.948, 14.131], [10.464, 2.272, 14.404], [7.343, 4.233, 10.512], [6.652, 4.79, 14.684], [7.775, 7.023, 18.888]]}, "structure_after_r2SCAN": {"cell_angstrom": [10.5, 10.5, 29.0], "elements": "O O O Si O O Si Si O O O O O O Si O O Si Si O O O Si O O Si Si Si Si O O O Si Si O O O O O O O O O Si O Si O O O O O O Si Si Si O Si O Si O Si O O Si O Si Si O O O O O O O Hf Hf O O O Hf O O O Hf O Hf Hf O O O O Hf O Hf O O Hf O Hf O Hf O O Hf O Hf O O O O O O Hf O O O O Hf Hf Hf O O O O O Hf O Hf O O O Hf Hf Hf O O Hf O Hf O O O O O O Ag Ag O O Mo Ag O O Ag O O Ag O Ag Mo O", "tags": "01010100010011000111100111110000001010000111001100110011100000001111001121211112211112222111111121111222212212222111221122211112121121122122112111111111111111111", "positions_angstrom": [[1.491, 1.993, 8.763], [2.012, 4.333, 10.069], [9.067, 2.102, 5.257], [3.79, 0.938, 10.922], [9.126, 8.83, 7.415], [3.437, 7.493, 15.049], [10.117, 4.784, 8.139], [3.852, 3.66, 6.426], [1.049, 8.034, 7.481], [2.997, 7.723, 10.358], [8.272, 7.332, 5.414], [5.706, 0.946, 7.984], [7.28, 2.162, 9.692], [0.352, 10.107, 8.93], [5.2, 6.271, 7.04], [8.322, 10.027, 5.219], [3.523, 3.583, 7.986], [1.201, 0.686, 9.762], [1.296, 3.158, 14.04], [1.425, 3.698, 12.537], [5.436, 8.463, 9.882], [2.605, 4.09, 5.514], [10.39, 8.672, 8.417], [2.67, 0.061, 10.156], [0.532, 6.036, 11.561], [10.332, 0.692, 14.716], [6.286, 9.594, 10.666], [1.731, 4.935, 11.544], [1.323, 4.971, 5.888], [8.034, 4.657, 5.611], [4.728, 7.453, 6.035], [4.507, 6.543, 8.488], [7.152, 0.854, 8.735], [3.943, 8.838, 6.33], [3.017, 5.746, 12.094], [4.949, 4.838, 6.336], [9.888, 4.889, 9.696], [9.481, 3.463, 7.435], [6.614, 1.457, 5.538], [8.233, 0.871, 7.516], [0.058, 4.29, 5.149], [7.407, 10.002, 9.558], [2.556, 2.25, 14.515], [4.072, 7.956, 9.164], [1.112, 4.947, 7.516], [1.286, 8.006, 5.869], [0.428, 1.046, 11.126], [3.699, 2.418, 10.295], [4.82, 10.1, 5.904], [6.773, 6.34, 7.302], [9.043, 8.496, 16.981], [10.06, 7.677, 9.694], [9.26, 3.594, 5.818], [5.319, 1.043, 6.394], [2.65, 3.094, 9.239], [7.156, 3.782, 13.046], [3.636, 1.147, 14.058], [9.29, 6.03, 7.499], [9.034, 8.709, 5.79], [0.013, 8.662, 5.141], [8.076, 6.075, 6.418], [2.578, 8.879, 5.48], [1.52, 6.485, 5.391], [8.101, 0.973, 5.893], [5.284, 0.367, 10.834], [3.235, 7.353, 11.948], [9.774, 6.309, 10.565], [8.345, 6.199, 11.236], [3.565, 8.89, 7.91], [4.25, 2.17, 5.998], [3.469, 0.94, 12.493], [7.082, 9.363, 12.043], [6.862, 5.339, 22.801], [4.051, 1.047, 17.29], [4.15, 5.576, 22.9], [3.296, 2.761, 18.488], [6.74, 8.975, 16.021], [3.366, 9.663, 20.753], [0.884, 10.162, 14.071], [4.267, 1.674, 22.94], [8.174, 0.225, 22.942], [3.418, 10.185, 14.799], [7.484, 3.939, 19.681], [9.18, 8.647, 19.063], [3.464, 8.73, 17.966], [6.932, 7.267, 22.114], [1.368, 3.532, 21.331], [5.228, 7.289, 23.333], [10.448, 3.457, 22.92], [10.314, 0.623, 16.362], [1.169, 4.406, 15.066], [8.251, 10.286, 16.384], [10.386, 7.075, 19.277], [0.225, 1.2, 18.368], [8.168, 1.385, 20.649], [8.781, 0.22, 14.45], [9.524, 9.047, 22.736], [0.586, 9.59, 18.933], [0.948, 4.498, 16.997], [2.2, 6.072, 17.221], [7.458, 1.94, 18.847], [7.991, 8.025, 23.507], [8.277, 6.149, 20.969], [9.14, 5.076, 22.494], [5.657, 1.923, 21.507], [4.158, 10.241, 18.935], [2.681, 2.083, 21.858], [4.86, 5.363, 21.086], [1.442, 2.597, 17.421], [2.296, 4.989, 22.337], [2.945, -0.034, 23.1], [8.449, 8.98, 21.025], [6.352, 3.845, 21.352], [5.621, 6.408, 16.869], [2.391, 7.036, 19.977], [2.168, 3.973, 19.535], [10.223, 6.736, 22.98], [4.14, 8.903, 22.57], [3.986, 5.83, 16.125], [1.76, 7.808, 18.373], [4.597, 3.624, 23.415], [5.458, -0.016, 23.06], [7.985, 3.263, 22.399], [3.864, 3.851, 16.724], [8.754, 0.132, 18.408], [8.956, 5.363, 19.223], [9.364, 2.633, 18.405], [9.352, 1.768, 22.277], [9.691, 5.214, 17.339], [0.172, 0.319, 22.887], [5.416, 2.776, 18.58], [5.341, 2.299, 16.441], [6.794, 0.083, 21.434], [7.44, 7.216, 16.601], [2.503, 1.044, 19.331], [2.843, 7.317, 22.796], [1.654, 0.187, 21.367], [6.804, 3.76, 15.842], [1.26, 6.794, 21.588], [5.765, 8.738, 21.167], [0.308, 1.704, 20.653], [10.379, 4.922, 20.79], [0.802, 8.763, 21.703], [6.11, 0.221, 19.387], [7.733, 6.189, 14.81], [9.13, 1.96, 10.619], [9.317, 9.984, 11.862], [4.681, 7.757, 12.469], [7.055, 1.352, 16.861], [2.208, 8.778, 14.632], [7.164, 1.274, 12.853], [2.076, 8.118, 12.88], [1.219, 8.385, 15.995], [6.484, 6.812, 11.89], [4.932, 5.14, 14.364], [5.103, 1.646, 14.523], [5.79, 8.872, 14.052], [10.486, 2.21, 14.173], [7.36, 4.226, 10.534], [6.684, 4.761, 14.402], [7.831, 6.977, 18.578]]}, "run_times": ["melt and quench of 2 cells with the learned potential PET-MAD, 64 runs (161 atoms): 1,907 to 6,423 s each on 4 vCPUs (AMD EPYC, Intel Xeon).", "r²SCAN relaxation, 124 runs (161 atoms): 119 to 1,151 s each on 16 vCPUs (AMD EPYC, Intel Xeon).", "HSE06 single point, 4 runs (161 atoms): 482 to 932 s each on 16 vCPUs (AMD EPYC, Intel Xeon)."]}